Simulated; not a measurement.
{"reaction": "Ir(hfac)(chd) + H2 → IrH(chd) + Hhfac", "what": "Exchange of hfac in (1,3-cyclohexadiene)(hexafluoroacetylacetonato)iridium with H2, in the gas", "ligands": {"hfac": "hexafluoroacetylacetonato", "chd": "1,3-cyclohexadiene"}, "about": "Each species is calculated as one uncharged molecule in vacuum, in its lowest form found, whatever its form in a real solid, liquid or vapour. Molecules are chosen to fill series, and some have never been made.", "series": ["Exchange of X in Ir(chd)X with H2, in the gas"], "method": {"program": "The DFT code, in Gaussian basis sets, with all electrons and scalar relativity (X2C).", "structures": "Shapes, conformers and spins were searched with the learned potential OrbMol-v2. The lowest few of each spin were then relaxed in PBE0-D3(BJ), which also gave the harmonic vibrations. That used x2c-TZVPPall on C and H, and the energies' basis on other atoms.", "energies": "Single points on those structures, each with a search for lower electronic states, in x2c-TZVPPall (quadruple zeta from K on) with added diffuse functions, and with no counterpoise correction. Open shells are unrestricted, and so is a singlet where that lowers it. Each species has the spin that is lowest in ωB97M-V, which is the main method. ωB97M(2) is a double hybrid. Its second-order term can fail badly for a partly filled d shell, above all in the first row.", "thermal_terms": "An ideal gas at 1 bar, of rigid rotors with PBE0-D3(BJ)'s unscaled harmonic vibrations. The entropy of modes under about 100 cm⁻¹ is damped by Grimme's formula. Only one conformer counts, so entropies and free energies of floppy molecules are rough. All the methods share these terms, and the spin–orbit shift.", "charges_and_bond_orders": "Intrinsic charges and spin populations come from the DFT code's own form of intrinsic atomic orbitals, and bond orders are Wiberg–Mayer indices in similar orbitals.", "spin_orbit_coupling": "Its shift is that of self-consistent two-component PBE0, in a triple-zeta basis with spin–orbit core potentials on heavy atoms. A light degenerate radical has its first-order lowering instead, and a free F, Cl or Br atom has its hydride's shift plus that lowering (an atom's from the DFT code's built-in PBE atom)."}, "check_against_measurements": "This reaction counts as unchecked, as the check had too few cases like it. On 30 measured exchange enthalpies (nearly all the mean, per ligand, of replacing all of a centre's halides, methyls or hydrides with HF or water), ωB97M-V is off by a mean of 5 kJ/mol (11%), and passes the marks that were set beforehand.", "check_of_the_search": "Of 139 random reactions that were searched again, with 2.5 times the effort and other random starts, 0 of 263 species and 2 of 32 saddles came out over 4 kJ/mol lower. The largest fall in a barrier was 41 kJ/mol (13%). The reaction enthalpies moved by a mean of 0.1 kJ/mol (0.04%). That leaves out 1 whose repeat hadn't ended.", "products_less_reactants": {"enthalpy_at_298_K_kJ_per_mol": {"ωB97M-V": 176.4, "PBE0-D3(BJ)": 169.0, "r²SCAN-D4": 184.5, "ωB97M(2)": 192.1}, "agreement": "The 4 values agree on its sign. They span 23 kJ/mol, or 13% of ωB97M-V's.", "no_value": {"CCSD(T)": "A run failed, or lacked memory."}, "its_parts_kJ_per_mol": {"ωB97M-V electronic energy": 170.6, "spin–orbit shift": -3.2, "PBE0-D3(BJ) zero-point energy": 16.2, "heating to 298 K": -7.2}, "PBE0-D3(BJ)_entropy_at_298_K_J_per_mol_K": 83, "ωB97M-V_Gibbs_energy_at_1_bar_kJ_per_mol": {"298 K": 152, "500 K": 133, "700 K": 115}, "D3(BJ)_dispersion's_part_of_PBE0's_value_kJ_per_mol": 12.5}, "barrier": {"path": "One step, in the reactant's spin, in which one molecule of the co-reactant binds to the centre, and passes a hydrogen to the leaving ligand's donor atom. No other mechanism was searched, and one may be faster. Oxidative addition followed by reductive elimination, a common path on a centre with d electrons to spare, wasn't searched.", "search": "It's the lowest found in 24 tries with the learned potential OrbMol-v2, refined in PBE0-D3(BJ). Only the potential's own saddle, which lies close by, was followed downhill to both sides.", "check_against_measurements": "This kind of step is unchecked, as the check had no such case. A check on 9 measured activation energies (of β-hydride elimination from alkyls of B, Al and Ga, and of the decay of SiH4, Si2H6 and GeH4) missed its marks, as only 5 gave a saddle in PBE0. With ωB97M-V added for such saddles, 9 of the same cases give one, and ωB97M-V is off by a mean of 10 kJ/mol (6.3%), and most on Si2H6, whose saddle lies under its products. Its changes between like molecules are 83% off, and too few are clear for a verdict.", "notes": ["In enthalpy the saddle lies below the separate products, so parting those takes more than this barrier."], "from_the_separate_reactants_to_the_saddle_without_tunnelling": {"enthalpy_at_298_K_kJ_per_mol": {"ωB97M-V": 99.2, "PBE0-D3(BJ)": 81.6, "r²SCAN-D4": 84.9, "ωB97M(2)": 104.3}, "agreement": "The 4 values agree on its sign. They span 23 kJ/mol, or 23% of ωB97M-V's.", "no_value": {"CCSD(T)": "A run failed, or lacked memory."}, "its_parts_kJ_per_mol": {"ωB97M-V electronic energy": 97.5, "spin–orbit shift": 0.3, "PBE0-D3(BJ) zero-point energy": 7.7, "heating to 298 K": -6.3}, "PBE0-D3(BJ)_entropy_at_298_K_J_per_mol_K": -105, "ωB97M-V_Gibbs_energy_at_1_bar_kJ_per_mol": {"298 K": 131, "500 K": 154, "700 K": 178}, "D3(BJ)_dispersion's_part_of_PBE0's_value_kJ_per_mol": -7.2}, "saddle_in_PBE0-D3(BJ)": {"imaginary_wavenumber_cm⁻¹": 971, "breaking": [{"bond": "H–H", "length_Å": 1.055, "order": 0.37}, {"bond": "Ir–O", "length_Å": 3.039, "order": 0.06}], "forming": [{"bond": "O–H", "length_Å": 1.277, "order": 0.34}, {"bond": "Ir–H", "length_Å": 1.667, "order": 0.4}], "moving_hydrogen's_intrinsic_charge_e": 0.22, "centre's_intrinsic_charge_e": 0.53, "atoms_Å": "Ir 0.000 0.000 0.000; F -3.574 1.093 -3.469; C -4.066 1.642 -2.353; F -4.130 2.958 -2.535; F -5.312 1.191 -2.196; C -3.141 1.299 -1.172; O -2.027 1.873 -1.272; C -3.645 0.451 -0.194; C -2.944 -0.129 0.865; C -3.757 -0.850 1.955; F -3.454 -2.151 1.965; F -5.074 -0.742 1.780; F -3.461 -0.349 3.153; O -1.716 -0.206 1.077; H -4.697 0.225 -0.253; C 0.468 -1.038 -2.706; C 0.018 -2.262 -1.897; C 0.381 -2.132 -0.440; C 1.536 -1.466 -0.011; C 1.917 -0.286 -0.740; C 1.027 0.036 -1.804; H 1.232 -1.310 -3.442; H -0.370 -0.624 -3.269; H -1.063 -2.394 -1.975; H 0.465 -3.179 -2.296; H -0.029 -2.883 0.227; H 2.009 -1.693 0.937; H 2.738 0.341 -0.419; H 1.161 1.008 -2.268; H -0.181 1.656 0.069; H -1.025 1.541 -0.554"}}, "rates": {"method": "Transition-state theory for this one path, with no tunnelling or recrossing, for a free precursor molecule in 100 Pa of the co-reactant. It's capped where the step or its reverse would outrun the collisions of hard spheres 5 Å across. Oxidative addition followed by reductive elimination, a common path on a centre with d electrons to spare, wasn't searched. It's the forward rate alone, in the high-pressure limit, so a small molecule at a reactor's pressure can be far slower, and a surface far faster. The rates aren't checked against measurements, and an error of 10 kJ/mol changes one 8-fold at 300 °C. The methods share their entropies, whose error can be tenfold too, and isn't in the spread.", "200 °C": {"log10_of_the_rate_per_s": {"ωB97M-V": -8.4, "PBE0-D3(BJ)": -7.6, "r²SCAN-D4": -9.3, "ωB97M(2)": -10.2}, "spread_across_methods_in_powers_of_ten": 2.5, "in_ωB97M-V": {"set_by": "the products' parting", "ΔH_kJ_per_mol": 172, "log10_of_the_prefactor_of_exp(−ΔH/RT)_per_s": 10.6}}, "300 °C": {"log10_of_the_rate_per_s": {"ωB97M-V": -5.0, "PBE0-D3(BJ)": -4.4, "r²SCAN-D4": -5.8, "ωB97M(2)": -6.5}, "spread_across_methods_in_powers_of_ten": 2.1, "in_ωB97M-V": {"set_by": "the products' parting", "ΔH_kJ_per_mol": 170, "log10_of_the_prefactor_of_exp(−ΔH/RT)_per_s": 10.5}}, "400 °C": {"log10_of_the_rate_per_s": {"ωB97M-V": -3.4, "PBE0-D3(BJ)": -2.1, "r²SCAN-D4": -3.3, "ωB97M(2)": -3.9}, "spread_across_methods_in_powers_of_ten": 1.8, "in_ωB97M-V": {"set_by": "the saddle", "ΔH_kJ_per_mol": 95, "log10_of_the_prefactor_of_exp(−ΔH/RT)_per_s": 4.0}}}, "species": [{"species": "Ir(hfac)(chd)", "name": "(1,3-cyclohexadiene)(hexafluoroacetylacetonato)iridium", "formula": "C11H9F6IrO2", "spin": "singlet", "spins_tried": ["singlet", "triplet"], "starts_relaxed": {"by the learned potential": 54, "by DFT, until clearly higher": 6}, "in_PBE0-D3(BJ)": {"bonds_to_the_centre": [{"ligand": "hfac", "count": 1, "binds": "by 2 of its 2 possible donor atoms", "distances_Å": {"Ir–O": [2.036, 2.036]}, "sum_of_those_bonds'_orders": 0.75, "ligand's_intrinsic_charge_e": -0.57}, {"ligand": "chd", "count": 1, "binds": "by 4 of its 4 possible donor atoms", "distances_Å": {"Ir–C": [2.073, 2.074, 2.107, 2.108]}, "sum_of_those_bonds'_orders": 2.19, "ligand's_intrinsic_charge_e": -0.11}], "angles_degrees": {"O–Ir–O": [88], "O–Ir–chd": [136]}, "centre's_charge_e": {"intrinsic": 0.68, "Bader": 0.75}, "dipole_moment_D": 2.72, "highest_filled_level_eV": -6.52, "orbital_gap_eV": 3.91, "zero_point_energy_kJ_per_mol": 508.4, "entropy_at_298_K_J_per_mol_K": 581, "strongest_harmonic_infrared_bands_[cm⁻¹,km/mol]": [[1197, 457], [1224, 153], [1238, 487], [1282, 459], [1656, 205]], "atoms_Å": "Ir 0.000 0.000 0.000; F -2.793 -1.579 3.417; C -2.927 -2.234 2.264; F -4.219 -2.528 2.109; F -2.254 -3.382 2.361; C -2.375 -1.394 1.108; O -1.166 -1.084 1.269; C -3.205 -1.086 0.039; C -2.743 -0.387 -1.067; C -3.690 -0.146 -2.247; F -3.220 -0.740 -3.345; F -3.793 1.159 -2.498; F -4.917 -0.617 -2.019; O -1.594 0.087 -1.263; H -4.225 -1.434 0.050; C 2.680 -1.225 -0.167; C 2.448 -0.585 -1.541; C 1.433 0.528 -1.452; C 1.436 1.447 -0.375; C 1.656 0.848 0.917; C 1.829 -0.557 0.886; H 3.733 -1.163 0.128; H 2.431 -2.287 -0.194; H 3.381 -0.189 -1.958; H 2.087 -1.330 -2.252; H 1.051 0.898 -2.400; H 1.131 2.482 -0.467; H 1.521 1.417 1.828; H 1.769 -1.071 1.842"}}, {"species": "H2", "name": "hydrogen", "formula": "H2", "smiles": "[H][H]", "spin": "singlet"}, {"species": "IrH(chd)", "name": "(1,3-cyclohexadiene)hydridoiridium", "formula": "C6H9Ir", "spin": "singlet", "spins_tried": ["singlet", "triplet"], "starts_relaxed": {"by the learned potential": 46, "by DFT, until clearly higher": 5}, "in_PBE0-D3(BJ)": {"bonds_to_the_centre": [{"ligand": "H", "count": 1, "distances_Å": {"Ir–H": 1.642}, "bond_order": 0.72, "relaxed_force_constant_N_per_m": 238, "ligand's_intrinsic_charge_e": -0.32}, {"ligand": "chd", "count": 1, "binds": "by 4 of its 4 possible donor atoms", "distances_Å": {"Ir–C": [2.035, 2.035, 2.161, 2.162]}, "sum_of_those_bonds'_orders": 2.39, "ligand's_intrinsic_charge_e": -0.08}], "angles_degrees": {"H–Ir–chd": [149]}, "centre's_charge_e": {"intrinsic": 0.4, "Bader": 0.36}, "dipole_moment_D": 2.41, "highest_filled_level_eV": -6.13, "orbital_gap_eV": 4.35, "zero_point_energy_kJ_per_mol": 346.0, "entropy_at_298_K_J_per_mol_K": 347, "strongest_harmonic_infrared_bands_[cm⁻¹,km/mol]": [[317, 31], [543, 72], [870, 42], [2072, 233], [3042, 56]], "atoms_Å": "Ir 0.000 0.000 0.000; H -1.066 -0.599 -1.096; C 2.609 -0.912 -0.908; C 2.438 0.489 -1.509; C 1.435 1.269 -0.688; C 1.570 1.278 0.759; C 1.723 0.003 1.304; C 1.716 -1.051 0.305; H 2.330 -1.676 -1.636; H 3.649 -1.109 -0.624; H 3.388 1.035 -1.546; H 2.071 0.422 -2.534; H 1.091 2.196 -1.139; H 1.387 2.148 1.377; H 1.667 -0.176 2.371; H 1.606 -2.065 0.683"}}, {"species": "Hhfac", "name": "hexafluoroacetylacetone (enol)", "formula": "C5H2F6O2", "smiles": "O=C(/C=C(\\O)C(F)(F)F)C(F)(F)F", "spin": "singlet"}], "run_times": ["search over shapes, conformers and spins, with the learned potential OrbMol-v2, 4 runs (2 to 29 atoms): 10 to 345 s each on 4 vCPUs (AMD EPYC, Intel Xeon).", "PBE0-D3(BJ) relaxations and vibrations, in the DFT code (29 atoms): 2,036 s on 16 vCPUs (AMD EPYC).", "single points in four functionals, with PBE0's charges and bond orders, in the DFT code, 2 runs (29 to 31 atoms): 437 to 562 s each on 16 vCPUs (AMD EPYC).", "PBE0-D3(BJ) relaxations and vibrations, in the DFT code (2 atoms): 3 s on 4 vCPUs (AMD EPYC).", "single points in four functionals, with PBE0's charges and bond orders, in the DFT code (2 atoms): 10 s on 4 vCPUs (AMD EPYC).", "PBE0-D3(BJ) relaxations and vibrations, in the DFT code, 2 runs (15 to 16 atoms): 81 to 534 s each on 8 vCPUs (AMD EPYC).", "single points in four functionals, with PBE0's charges and bond orders, in the DFT code, 2 runs (15 to 16 atoms): 58 to 381 s each on 8 vCPUs (AMD EPYC).", "PBE0 single points without and with spin–orbit coupling, in the DFT code, 2 runs (29 to 31 atoms): 33 to 41 s each on 16 vCPUs (AMD EPYC).", "CCSD(T), not tried on CPUs once it had given no value on a GPU: 1 s on 4 vCPUs (AMD EPYC).", "PBE0 single points without and with spin–orbit coupling, in the DFT code (2 atoms): 3 s on 4 vCPUs (AMD EPYC).", "CCSD(T) in a triple-zeta basis, and MP2 in a quadruple-zeta one, in the DFT code (2 atoms): 3 s on 4 vCPUs (AMD EPYC).", "PBE0 single points without and with spin–orbit coupling, in the DFT code, 2 runs (15 to 16 atoms): 8 to 14 s each on 8 vCPUs (AMD EPYC).", "CCSD(T) in a triple-zeta basis, and MP2 in a quadruple-zeta one, in the DFT code, 2 runs (15 to 16 atoms): 280 to 618 s each on 16 vCPUs (AMD EPYC).", "search for the saddle point, with the learned potential OrbMol-v2 (31 atoms): 882 s on 4 vCPUs (AMD EPYC).", "PBE0-D3(BJ) saddle search and vibrations, in the DFT code (31 atoms): 664 s on 16 vCPUs (AMD EPYC).", "CCSD(T) in a triple-zeta basis, and MP2 in a quadruple-zeta one, in the DFT code (31 atoms): 202 s on one H200."]}